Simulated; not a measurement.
{"formula": "MnNb4C2S4", "space_group": "P2/m", "property": "altermagnetism and spin splitting", "method": {"name": "r²SCAN", "program": "dft", "known_error": "Its classing of a given order agreed with a second analysis for all 137 antiferromagnets in our tests, so it is as sure as the calculated order and structure."}, "notes": ["The remaining notes are on the crystal's structure and ground state.", "r²SCAN can give a metal moments that are too large, or that the real one lacks, and can choose the wrong order."], "structure": {"cell": {"a": 5.783, "b": 3.345, "c": 8.969, "beta": 101.88}, "sites": [["Mn", "1a", 0, 0, 0], ["Nb", "2m", 0.1191, 0, 0.3721], ["Nb", "2n", 0.3674, 0.5, 0.6283], ["C", "1f", 0, 0.5, 0.5], ["C", "1g", 0.5, 0, 0.5], ["S", "2m", 0.272, 0, 0.8182], ["S", "2n", 0.2333, 0.5, 0.1808]], "relaxed_in": "r²SCAN", "starting_structure": "a calculated one from the Materials Project"}, "values": {"is_altermagnet": false, "largest_spin_moment_within_a_sphere_μB": 4.13}, "ground_state": {"method": "r²SCAN", "program": "dft", "energy_above_hull_meV_per_atom": 11, "magnetic_order": "antiferromagnetic"}, "notes_on_the_results": {"notes": ["In the calculated order, spins are opposed in all of the Mn–Mn pairs at 3.35 Å. The real crystal's pattern can be another.", "It isn't an altermagnet, since a translation takes one spin's atoms to the other's, which makes the two spins' bands the same at every k-point. None of the orders that were searched is one."]}}